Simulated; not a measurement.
{"property": "formation energy and charge levels of a defect in a 2D semiconductor or insulator", "host": "monolayer SnS (puckered)", "formula": "SnS", "defect": "an adatom of O", "symbol": "O_ad", "series": ["Adatoms on monolayer SnS, with what is put in changing", "Monolayers with O as an adatom, with the host changing"], "method": "Plane-wave PAW DFT in our DFT code, on a free-standing monolayer that repeats only in its plane, with no symmetry and no vibrations. r²SCAN+rVV10 made 108 rough relaxations in a cell of 48 sites at one k-point, from different sites, remade bonds, random moves and net spins, and from the lowest neutral shapes among 120 relaxations in the learned potential PET-MAD and in another. r²SCAN+rVV10 relaxed the lowest few at each charge in the main cell of 100 sites at Γ, and HSE06, which has no dispersion here, relaxed the lowest few of those, and each charge's shape at the next. r²SCAN+rVV10 also tried HSE06's lowest. rev-vdW-DF2 relaxed only r²SCAN+rVV10's lowest, or failing that HSE06's. Each of these three functionals has its own lattice, which is held. Forces were brought under 0.025 eV/Å. The charges from −2 to +2 were tried. The screened hybrid is a single point on HSE06's structure. It is r²SCAN with a share of exact exchange that follows the sheet's calculated screening, from 10% at short range to 100% at long range. Spin–orbit coupling is only in the values that name it, which are single points with any moment along the normal. Each listed charge's lowest state in the main cell was tested by our DFT code's search for lower electronic states. A charged cell is corrected to a lone defect by our own form of the dielectric-slab correction (after Komsa and others, Phys. Rev. X 4, 031044), with r²SCAN+rVV10's static polarisabilities and the far atoms' potentials.", "lab_check_and_known_error": "This kind missed its lab check for levels, sites and ionisation energies, and passed it for the type of doping. The levels were measured by tunnelling in Mo and W dichalcogenides on substrates, while these sheets are free, and are themselves uncertain by 0.1 to 0.35 eV. With spin–orbit shifts added, HSE06's one-electron levels missed 21 measured depths by 0.30 eV on average (14% of the gap, against a mark of 10%), mostly by being shallower, and ordered 87% of clearly different pairs rightly. Its charge transition levels missed 12 by 0.29 eV (15%), the screened hybrid's by 0.27 (14%), and both ordered only 55% rightly. HSE06 had the measured type of doping in 24 of 26 cases, and the site, shape or spin in 10 of 14, some of them measured on thicker crystals, and two hosts' ionisation energies missed by 3% on average. Before doubtful measurements were set aside those were 25 of 29, 10 of 15 and, for three hosts, 6%. No formation energy was checked against a measurement. In r²SCAN+rVV10, and mostly in Mo and W dichalcogenides, a cell about twice as large moved formation energies and levels by 0.02 eV on average (under 1% of the mean energy or gap), though a shallow carrier's can move by 0.2. In that functional VASP repeated 49 formation energies to 0.02 eV on average (0.7% of their mean size), and 99 levels to under 0.01 eV (0.3% of the gap). In 59 cases from across this kind, a search with three times the starts found an HSE06 state that was over 0.1 eV lower (4% of a typical gap) at 10 of 195 charges, by up to 0.85 eV, though at none in a Mo or W dichalcogenide.", "definitions": "A defect counts as named while its guests stay near their sites and no other atom leaves its own by most of a bond. Other defects of the same atoms, such as swaps, weren't searched in full. Charge transition levels are thermodynamic, between the lowest shapes and spins found at each charge, and include the weakly screened energy of charging a sheet in vacuum. Of the band gaps, only the screened hybrid's and G₀W₀'s have that energy too, so a level just beyond another method's edge (a negative depth) can be inside a free sheet's gap. The screened hybrid's depths can be a few tenths of an eV too large, as its gap is mostly wider than G₀W₀'s and lacks spin–orbit coupling. A substrate or a dielectric would narrow the gap, and make donors and acceptors shallower. A carrier spreads over the cell if its mean weight on the outer half of the atoms is over 60% of that on all. A charge that is only such a carrier isn't counted, and a method that doesn't hold a charge has no value for its levels. A defect that is positive at mid-gap acts as a donor, and one that is negative as an acceptor, while a neutral one may still be a deep trap. There two charges are given where a level lies within 0.1 eV, and a neutral defect's spread carrier counts as given up. The screening length is 2π times the in-plane polarisability. One-electron levels are Kohn–Sham eigenvalues above that method's valence band, aligned by the far atoms with no charge correction. They're among the ten bands on either side of the last filled one, less those that spread over the cell. Without spin or spin–orbit coupling each holds two electrons. HSE06's solid reservoirs have r²SCAN+rVV10's cells, which are scaled to its own minimum unless they hold layers, chains or molecules. In a limit that is rich in one of the host's elements, the monolayer sets the other's, and no further compound is considered. A method in which the monolayer is unstable against its elements has no such limits. Heights count from the bent sheet, and nearest atoms are in Å from the defect's middle, with z along the normal. Moments are Hirshfeld's. A small v is a vacancy.", "notes": ["O_ad(+2) fits the model of its charge poorly, so its correction is less sure.", "O_ad(-1) is counted, in r²SCAN+rVV10 and the runs that start from it, with another shape. There: One Sn lies 1.37 Å beyond the sheet's outer plane of atoms, with 1 O at 2.02 Å, 2 S at 2.65 Å and 1 Sn at 3.31 Å. One O lies 1.58 Å beyond the sheet's outer plane of atoms, bridging two atoms, with 2 Sn at 2.00 and 2.02 Å. A site of Sn is empty, and around it S–S is 3.75 (×2) and 3.96 Å, against 3.62 and 3.96 Å in the perfect sheet. The sheet bends by 0.2 Å across the cell.", "O_ad(-2) bends or strains the whole cell, so its energy depends on the cell's size.", "O_ad(-2) fits the model of its charge poorly, so its correction is less sure.", "O_ad(-2) ended with another shape in rev-vdW-DF2 than it started with.", "In the screened hybrid the charge +1 is stable over less than 0.15 eV, which is within the method's error."], "host_values": {"lattice_constants_Å": {"HSE06": [3.965, 4.439], "r²SCAN+rVV10": [3.959, 4.353], "rev-vdW-DF2": [4.053, 4.243]}, "bonds_in_HSE06_Å": {"Sn–S": [2.57, 2.66]}, "band_gap_eV": {"HSE06": 2.23, "screened hybrid": 3.08, "r²SCAN+rVV10": 1.87, "rev-vdW-DF2": 1.51, "r²SCAN+rVV10 with spin–orbit coupling": 1.79, "G₀W₀ from r²SCAN, on HSE06's structure": 3.07}, "valence_band_from_the_vacuum_eV": {"HSE06": -5.21, "screened hybrid": -5.67, "r²SCAN+rVV10": -4.95, "rev-vdW-DF2": -4.79, "r²SCAN+rVV10 with spin–orbit coupling": -4.96}, "static_screening_length_in_r²SCAN+rVV10_Å": 79.6, "carriers_trapped_by_the_perfect_sheet": {"about": "In the same cells and methods, the sheet with no defect was searched for a pair of holes or of electrons that traps itself, from joined atoms and broken bonds, and in HSE06 for a single carrier, from a few distortions. A positive depth means that they are lower trapped than in the band, and a negative one that the state is metastable. No barrier to trapping was calculated, and none of this was checked against a measurement.", "states": [{"carriers": "an electron", "structure_in_HSE06": "Of the host's atoms, these have drawn together: S–Sn from 3.37 to 2.67 Å. Of the host's atoms, these have drawn apart: S–Sn from 2.66 to 3.12 Å, S–Sn from 2.66 to 3.15 Å and S–Sn from 2.66 to 3.26 Å. The sheet bends by 0.3 Å across the cell. The largest moment is 0.31 μB, on Sn.", "transition": "(0/-1)", "below_the_conduction_band_eV": {"HSE06": -0.44, "screened hybrid": -0.01}}, {"carriers": "two electrons", "structure_in_HSE06": "Of the host's atoms, these have drawn together: S–Sn from 3.37 to 2.61 Å, S–Sn from 3.37 to 2.69 Å, S–Sn from 3.37 to 2.75 Å and Sn–Sn from 4.16 to 3.01 Å. Of the host's atoms, these have drawn apart: S–Sn from 2.66 to 3.18 Å, S–Sn from 2.66 to 3.24 Å and S–Sn from 2.66 to 3.52 Å. The sheet bends by 0.4 Å across the cell.", "transition": "(0/-2)", "below_the_conduction_band_eV": {"HSE06": -0.16, "screened hybrid": 0.28, "r²SCAN+rVV10": -0.3}}, {"carriers": "a hole", "structure_in_HSE06": "No bond is made or broken. The sheet bends by 0.2 Å across the cell. The largest moment is 0.32 μB, on Sn.", "transition": "(+1/0)", "above_the_valence_band_eV": {"HSE06": -0.15, "screened hybrid": 0.23}}, {"carriers": "two holes", "structure_in_HSE06": "Of the host's atoms, these have drawn together: S–Sn from 3.37 to 2.60 Å (×2). Of the host's atoms, these have drawn apart: S–Sn from 2.66 to 3.47 Å (×2). The sheet bends by 0.5 Å across the cell.", "transition": "(+2/0)", "above_the_valence_band_eV": {"HSE06": -0.08, "screened hybrid": 0.26, "r²SCAN+rVV10": -0.36}}]}, "formation_energy_eV_per_formula_unit": {"HSE06": -0.82, "r²SCAN+rVV10": -0.77, "rev-vdW-DF2": -0.83}}, "formation_energy_when_neutral_eV": {"caution": "Some of these results are doubtful; see the notes after them.", "from O₂ gas": {"HSE06": -0.98, "r²SCAN+rVV10": -1.14, "rev-vdW-DF2": -0.9}, "notes_on_the_results": {"caution": ["In HSE06 the neutral adatom has moved one of the sheet's atoms 2.1 Å off its site, so this isn't a plain adatom's value."]}}, "energy_released_as_the_free_neutral_atom_joins_the_sheet_eV": {"HSE06": 3.69, "r²SCAN+rVV10": 3.98, "rev-vdW-DF2": 3.98}, "charge_with_the_Fermi_level_at_mid_gap": {"HSE06": "0", "screened hybrid": "0", "r²SCAN+rVV10": "0", "rev-vdW-DF2": "0"}, "charges_stable_within_the_gap": {"HSE06": [2, 0, -2], "screened hybrid": [2, 1, 0, -2]}, "charge_transition_levels": [{"transition": "(+2/+1)", "from_the_vacuum_eV": {"HSE06": -5.02, "screened hybrid": -5.19, "r²SCAN+rVV10": -5.21, "rev-vdW-DF2": -5.21, "r²SCAN+rVV10 with spin–orbit coupling": -5.23}, "above_the_valence_band_eV": {"HSE06": 0.2, "screened hybrid": 0.48, "r²SCAN+rVV10": -0.26, "rev-vdW-DF2": -0.42, "r²SCAN+rVV10 with spin–orbit coupling": -0.27}, "below_the_conduction_band_eV": {"HSE06": 2.04, "screened hybrid": 2.6, "r²SCAN+rVV10": 2.13, "rev-vdW-DF2": 1.93, "r²SCAN+rVV10 with spin–orbit coupling": 2.05}, "notes_on_the_results": {"caution": ["In HSE06 the charge +1 is never the lowest (negative U)."]}}, {"transition": "(+1/0)", "caution": "Some of these results are doubtful; see the notes after them.", "from_the_vacuum_eV": {"HSE06": -5.07, "screened hybrid": -5.14, "r²SCAN+rVV10": -5.04, "rev-vdW-DF2": -4.95, "r²SCAN+rVV10 with spin–orbit coupling": -5.05}, "above_the_valence_band_eV": {"HSE06": 0.14, "screened hybrid": 0.53, "r²SCAN+rVV10": -0.09, "rev-vdW-DF2": -0.16, "r²SCAN+rVV10 with spin–orbit coupling": -0.09}, "below_the_conduction_band_eV": {"HSE06": 2.09, "screened hybrid": 2.56, "r²SCAN+rVV10": 1.96, "rev-vdW-DF2": 1.66, "r²SCAN+rVV10 with spin–orbit coupling": 1.87}, "notes_on_the_results": {"caution": ["In HSE06 the neutral adatom has moved one of the sheet's atoms 2.1 Å off its site, so this isn't a plain adatom's value. In HSE06 the charge +1 is never the lowest (negative U)."]}}, {"transition": "(0/-1)", "caution": "Some of these results are doubtful; see the notes after them.", "from_the_vacuum_eV": {"HSE06": -3.21, "screened hybrid": -3.32, "r²SCAN+rVV10": -3.33, "rev-vdW-DF2": -3.56, "r²SCAN+rVV10 with spin–orbit coupling": -3.34}, "above_the_valence_band_eV": {"HSE06": 2.0, "screened hybrid": 2.35, "r²SCAN+rVV10": 1.63, "rev-vdW-DF2": 1.23, "r²SCAN+rVV10 with spin–orbit coupling": 1.62}, "below_the_conduction_band_eV": {"HSE06": 0.23, "screened hybrid": 0.73, "r²SCAN+rVV10": 0.24, "rev-vdW-DF2": 0.27, "r²SCAN+rVV10 with spin–orbit coupling": 0.16}, "notes_on_the_results": {"caution": ["In HSE06 the neutral adatom has moved one of the sheet's atoms 2.1 Å off its site, so this isn't a plain adatom's value. At the charge -1, r²SCAN+rVV10 has another shape or spin than HSE06, and rev-vdW-DF2 starts from that. In HSE06 the charge -1 is never the lowest (negative U)."]}}, {"transition": "(-1/-2)", "from_the_vacuum_eV": {"HSE06": -3.91, "screened hybrid": -4.01, "r²SCAN+rVV10": -3.87, "rev-vdW-DF2": -3.71, "r²SCAN+rVV10 with spin–orbit coupling": -3.89}, "above_the_valence_band_eV": {"HSE06": 1.3, "screened hybrid": 1.67, "r²SCAN+rVV10": 1.08, "rev-vdW-DF2": 1.08, "r²SCAN+rVV10 with spin–orbit coupling": 1.08}, "below_the_conduction_band_eV": {"HSE06": 0.93, "screened hybrid": 1.42, "r²SCAN+rVV10": 0.79, "rev-vdW-DF2": 0.42, "r²SCAN+rVV10 with spin–orbit coupling": 0.71}, "notes_on_the_results": {"caution": ["At the charge -1, r²SCAN+rVV10 has another shape or spin than HSE06, and rev-vdW-DF2 starts from that. In HSE06 the charge -1 is never the lowest (negative U)."]}}, {"transition": "(+2/0)", "caution": "Some of these results are doubtful; see the notes after them.", "from_the_vacuum_eV": {"HSE06": -5.04, "screened hybrid": -5.17, "r²SCAN+rVV10": -5.13, "rev-vdW-DF2": -5.08, "r²SCAN+rVV10 with spin–orbit coupling": -5.14}, "above_the_valence_band_eV": {"HSE06": 0.17, "screened hybrid": 0.5, "r²SCAN+rVV10": -0.17, "rev-vdW-DF2": -0.29, "r²SCAN+rVV10 with spin–orbit coupling": -0.18}, "below_the_conduction_band_eV": {"HSE06": 2.06, "screened hybrid": 2.58, "r²SCAN+rVV10": 2.04, "rev-vdW-DF2": 1.8, "r²SCAN+rVV10 with spin–orbit coupling": 1.96}, "notes_on_the_results": {"caution": ["In HSE06 the neutral adatom has moved one of the sheet's atoms 2.1 Å off its site, so this isn't a plain adatom's value."]}}, {"transition": "(0/-2)", "caution": "Some of these results are doubtful; see the notes after them.", "from_the_vacuum_eV": {"HSE06": -3.56, "screened hybrid": -3.66, "r²SCAN+rVV10": -3.6, "rev-vdW-DF2": -3.63, "r²SCAN+rVV10 with spin–orbit coupling": -3.61}, "above_the_valence_band_eV": {"HSE06": 1.65, "screened hybrid": 2.01, "r²SCAN+rVV10": 1.35, "rev-vdW-DF2": 1.16, "r²SCAN+rVV10 with spin–orbit coupling": 1.35}, "below_the_conduction_band_eV": {"HSE06": 0.58, "screened hybrid": 1.07, "r²SCAN+rVV10": 0.52, "rev-vdW-DF2": 0.35, "r²SCAN+rVV10 with spin–orbit coupling": 0.44}, "notes_on_the_results": {"caution": ["In HSE06 the neutral adatom has moved one of the sheet's atoms 2.1 Å off its site, so this level may join two forms."]}}], "agreement_of_the_methods": "HSE06, r²SCAN+rVV10 and rev-vdW-DF2 agree on the sign of the formation energy from the elements, and span 0.24 eV, or 21% of the largest. HSE06, screened hybrid, r²SCAN+rVV10 and rev-vdW-DF2 agree on its charge at mid-gap. From the vacuum, the 4 functionals' (+2/+1) levels span 0.19 eV, or 9% of HSE06's gap. From the vacuum, the 4 functionals' (+1/0) levels span 0.19 eV, or 9% of HSE06's gap. From the vacuum, the 4 functionals' (0/-1) levels span 0.35 eV, or 16% of HSE06's gap. From the vacuum, the 4 functionals' (-1/-2) levels span 0.30 eV, or 13% of HSE06's gap. From the vacuum, the 4 functionals' (+2/0) levels span 0.13 eV, or 6% of HSE06's gap. From the vacuum, the 4 functionals' (0/-2) levels span 0.10 eV, or 4% of HSE06's gap.", "states": [{"charge": 2, "method": "HSE06", "net_spin_μB": 0, "structure": "One Sn lies 1.30 Å beyond the sheet's outer plane of atoms, with 1 O at 2.01 Å and 2 S at 2.67 Å. One O lies 1.23 Å beyond the sheet's outer plane of atoms, in line with a site of S on the sheet's far side along the normal, with 2 Sn at 1.92 and 2.01 Å. A site of Sn is empty, and around it S–S is 3.91 (×2) and 4.18 Å, against 3.66 and 3.96 Å in the perfect sheet. Of the host's atoms, these have drawn together: S–Sn from 3.37 to 2.48 Å and S–Sn from 3.37 to 2.75 Å. Of the host's atoms, these have drawn apart: S–Sn from 2.66 to 3.97 Å. The sheet bends by 0.3 Å across the cell.", "Bader_charges_e": ["Sn +1.25", "O -1.25"], "one_electron_levels_in_the_gap_eV": {"HSE06": ["1.95: empty, 50% on S, 50% on Sn"], "r²SCAN+rVV10 with spin–orbit coupling": ["1.32 (×2): empty"]}, "charge_correction_eV": 1.97, "nearest_atoms": ["Sn -0.01 0.10 2.76", "O 0.03 -1.91 2.63", "Sn 0.00 -3.00 1.06", "S -2.10 0.03 1.11", "S 2.08 0.12 1.09", "S -0.06 2.41 -1.23", "Sn 1.62 3.90 -0.49", "S 1.96 4.49 1.82", "S -2.05 4.61 1.05", "S 1.99 -4.37 1.04", "S -2.01 -4.35 1.04", "S 0.01 -2.04 -1.16", "Sn -3.97 1.87 1.47"]}, {"charge": 1, "method": "HSE06", "net_spin_μB": 1, "structure": "One Sn lies 1.32 Å beyond the sheet's outer plane of atoms, with 1 O at 2.02 Å and 2 S at 2.65 Å. One O lies 1.25 Å beyond the sheet's outer plane of atoms, in line with a site of S on the sheet's far side along the normal, with 2 Sn at 1.92 and 2.02 Å. A site of Sn is empty, and around it S–S is 3.99, 4.02 and 4.13 Å, against 3.66 and 3.96 Å in the perfect sheet.", "largest_moments_μB": ["Sn 0.36", "S 0.18", "S 0.10", "S 0.09", "S 0.05", "S 0.05"], "Bader_charges_e": ["Sn +1.23", "O -1.25"], "one_electron_levels_in_the_gap_eV": {"HSE06": ["0.92: down, empty, 55% on S, 45% on Sn"], "r²SCAN+rVV10 with spin–orbit coupling": ["0.21: empty"]}, "charge_correction_eV": 0.49, "nearest_atoms": ["Sn -0.01 0.11 2.76", "O -0.01 -1.90 2.67", "Sn 0.01 -3.00 1.09", "S 2.06 0.07 1.11", "S -2.07 0.07 1.10", "S -0.03 2.44 -1.37", "S -1.95 4.52 1.38", "S 2.01 4.50 1.09", "S -1.99 -4.36 1.09", "S 2.01 -4.35 1.09", "S 0.00 -2.06 -1.13", "Sn -1.87 4.00 -1.05", "Sn 3.93 1.90 1.48", "Sn -3.94 1.86 1.54"]}, {"charge": 0, "method": "HSE06", "net_spin_μB": 0, "structure": "One Sn lies 1.30 Å beyond the sheet's outer plane of atoms, with 1 O at 2.02 Å and 2 S at 2.63 Å. One O lies 1.27 Å beyond the sheet's outer plane of atoms, bridging two atoms, with 2 Sn at 1.92 and 2.02 Å. A site of Sn is empty, and around it S–S is 3.88 (×2) and 4.15 Å, against 3.66 and 3.96 Å in the perfect sheet.", "Bader_charges_e": ["Sn +1.20", "O -1.26"], "one_electron_levels_in_the_gap_eV": {"HSE06": ["0.07: filled, 64% on S, 36% on Sn"], "r²SCAN+rVV10 with spin–orbit coupling": ["0.07 (×2): filled"]}, "nearest_atoms": ["Sn 0.00 0.14 2.69", "O 0.00 -1.89 2.68", "Sn 0.00 -2.99 1.11", "S 2.07 0.00 1.08", "S -2.07 0.00 1.08", "S 0.00 2.17 -1.39", "S 1.98 4.38 0.98", "S -1.98 4.38 0.98", "S -1.99 -4.37 1.13", "S 1.99 -4.37 1.13", "S 0.00 -2.10 -1.13", "Sn 3.93 1.85 1.44", "Sn -3.93 1.85 1.44"]}, {"charge": -1, "method": "HSE06", "net_spin_μB": 1, "structure": "One Sn lies 1.26 Å beyond the sheet's outer plane of atoms, with 1 O at 2.00 Å and 2 S at 2.65 Å. One O lies 1.42 Å beyond the sheet's outer plane of atoms, bridging two atoms, with 2 Sn at 1.97 and 2.00 Å. A site of Sn is empty, and around it S–S is 3.94 (×2) and 4.29 Å, against 3.66 and 3.96 Å in the perfect sheet. The sheet bends by 0.3 Å across the cell.", "largest_moments_μB": ["Sn 0.30", "S 0.17", "S 0.17", "O 0.08", "S 0.05"], "Bader_charges_e": ["Sn +1.18", "O -1.27"], "one_electron_levels_in_the_gap_eV": {"HSE06": ["0.09: up, filled, 63% on S, 37% on Sn", "0.78: up, filled, 50% on S, 42% on Sn, 8% on O", "1.75: down, empty, 47% on S, 45% on Sn, 8% on O"], "r²SCAN+rVV10 with spin–orbit coupling": ["0.06 (×2): filled", "0.81: filled", "1.34: empty"]}, "charge_correction_eV": 0.55, "nearest_atoms": ["Sn 0.00 0.14 2.87", "O 0.00 -1.85 3.08", "Sn 0.00 -3.28 1.72", "S 2.14 -0.11 1.33", "S -2.14 -0.11 1.33", "S 0.00 2.05 -1.18", "S -1.98 4.35 1.06", "S 1.98 4.35 1.06", "S 0.00 -2.30 -0.63", "Sn -1.91 -0.49 -1.17", "Sn 1.91 -0.49 -1.17", "S 2.29 -4.54 1.32", "S -2.29 -4.54 1.32", "Sn -3.95 1.77 1.55", "Sn 3.95 1.77 1.55"], "next_states_found": [{"higher_by_eV": {"HSE06": 0.03}, "net_spin_μB": 1, "structure": "One Sn lies 1.41 Å beyond the sheet's outer plane of atoms, with 1 O at 2.01 Å and 2 S at 2.66 Å. One O lies 1.56 Å beyond the sheet's outer plane of atoms, bridging two atoms, with 2 Sn at 2.00 Å. A site of Sn is empty, and around it S–S is 3.88 (×2) and 4.01 Å, against 3.66 and 3.96 Å in the perfect sheet. The sheet bends by 0.2 Å across the cell."}, {"higher_by_eV": {"HSE06": 0.38}, "net_spin_μB": 1, "structure": "One O lies 1.12 Å beyond the sheet's outer plane of atoms, bridging two atoms, with 2 Sn at 1.98 Å. Of the host's atoms, these have drawn apart: S–Sn from 2.66 to 3.43 Å (×2). The sheet bends by 0.9 Å across the cell."}]}, {"charge": -2, "method": "HSE06", "net_spin_μB": 0, "structure": "One O lies 1.12 Å beyond the sheet's outer plane of atoms, bridging two atoms, with 2 Sn at 1.99 Å. Of the host's atoms, these have drawn apart: S–Sn from 2.66 to 3.38 Å (×2). The sheet bends by 0.8 Å across the cell.", "Bader_charges_e": ["O -1.30"], "one_electron_levels_in_the_gap_eV": {"HSE06": ["0.08: filled, 60% on S, 39% on Sn"], "r²SCAN+rVV10 with spin–orbit coupling": []}, "charge_correction_eV": 2.14, "nearest_atoms": ["O 0.00 0.00 3.27", "Sn 1.73 -0.76 2.67", "Sn -1.73 -0.75 2.67", "S 0.00 2.62 1.60", "S 0.00 -2.72 1.73", "S 1.89 -0.11 0.06", "S -1.90 -0.11 0.06"], "next_states_found": [{"higher_by_eV": {"HSE06": 0.18}, "net_spin_μB": 0, "structure": "One Sn lies 1.18 Å outwards and 1.33 Å sideways from a site of Sn, with 1 O at 1.98 Å and 2 S at 2.67 Å. From it, that site's other neighbours are 1 S at 4.30 Å. One O lies 1.60 Å beyond the sheet's outer plane of atoms, bridging two atoms, with 2 Sn at 1.98 Å. The sheet bends by 0.6 Å across the cell."}]}], "lowest_neutral_shapes_of_the_search": [{"method": "r²SCAN+rVV10, roughly, in the small cell", "above_the_lowest_eV": 0.0, "net_spin_μB": 0, "structure": "One Sn lies 1.23 Å beyond the sheet's outer plane of atoms, with 1 O at 2.04 Å and 2 S at 2.62 Å. One O lies 1.30 Å beyond the sheet's outer plane of atoms, bridging two atoms, with 2 Sn at 1.93 and 2.04 Å. A site of Sn is empty, and around it S–S is 3.73, 3.75 and 4.12 Å, against 3.62 and 3.96 Å in the perfect sheet."}, {"method": "r²SCAN+rVV10, roughly, in the small cell", "above_the_lowest_eV": 0.33, "net_spin_μB": 0, "structure": "One O lies 0.21 Å beyond the sheet's outer plane of atoms, with 1 S at 1.62 Å and 2 Sn at 2.37 Å."}, {"method": "r²SCAN+rVV10, roughly, in the small cell", "above_the_lowest_eV": 0.47, "net_spin_μB": 0, "structure": "One Sn lies 0.59 Å outwards and 1.15 Å sideways from a site of Sn, with 1 O at 2.11 Å, 3 S at 2.77, 2.83 and 2.88 Å and 1 Sn at 3.27 Å. From it, that site's other neighbours are 1 S at 4.03 Å. One O lies 1.01 Å beyond the sheet's outer plane of atoms, bridging two atoms, with 2 Sn at 1.92 and 2.11 Å."}, {"method": "r²SCAN+rVV10, roughly, in the small cell", "above_the_lowest_eV": 0.48, "net_spin_μB": 0, "structure": "One Sn lies 1.23 Å beyond the sheet's outer plane of atoms, with 1 O at 2.04 Å, 2 S at 2.61 and 2.71 Å and 1 Sn at 3.23 Å. One O lies 1.38 Å beyond the sheet's outer plane of atoms, bridging two atoms, with 2 Sn at 1.96 and 2.04 Å. A site of Sn is empty, and around it S–S is 3.82, 4.01 and 4.26 Å, against 3.62 and 3.96 Å in the perfect sheet. Of the host's atoms, these have drawn together: S–Sn from 3.31 to 2.67 Å. Of the host's atoms, these have drawn apart: S–Sn from 2.67 to 3.26 Å. The sheet bends by 0.2 Å across the cell."}], "run_times": ["r²SCAN+rVV10 single point in our DFT code (48 atoms): 20 s on 4 vCPUs (AMD EPYC).", "r²SCAN+rVV10 rough relaxations of the search, up to eight in turn, in our DFT code, 17 runs (49 atoms): 51 to 1,079 s each on 4 vCPUs (AMD EPYC, Intel Xeon).", "relaxations with a learned potential, and not DFT (49 atoms): 12 s on one shared H100.", "relaxations with the learned potential PET-MAD, and not DFT (49 atoms): 170 s on 16 vCPUs (AMD EPYC).", "r²SCAN+rVV10 single point in our DFT code, 7 runs (100 to 101 atoms): 44 to 119 s each on 16 vCPUs (AMD EPYC, Intel Xeon).", "r²SCAN+rVV10 relaxation in our DFT code, 15 runs (101 atoms): 72 to 421 s each on 16 vCPUs (AMD EPYC, Intel Xeon).", "HSE06 single point in our DFT code (100 atoms): 16 s on one H200.", "HSE06 relaxation in our DFT code, 18 runs (101 atoms): 14 to 37 s each on one H200.", "HSE06 search for a lower electronic state in our DFT code, 5 runs (101 atoms): 33 to 41 s each on one H200.", "r²SCAN+rVV10 search for a lower electronic state in our DFT code, 6 runs (101 atoms): 122 to 305 s each on 16 vCPUs (AMD EPYC, Intel Xeon).", "screened hybrid single point in our DFT code (100 atoms): 37 s on one H200.", "screened hybrid single point with a search for a lower electronic state in our DFT code, 5 runs (101 atoms): 44 to 111 s each on one H200.", "rev-vdW-DF2 single point in our DFT code (100 atoms): 46 s on 16 vCPUs (AMD EPYC).", "rev-vdW-DF2 relaxation with a search for a lower electronic state in our DFT code, 5 runs (101 atoms): 114 to 405 s each on 16 vCPUs (Intel Xeon).", "r²SCAN+rVV10 spin–orbit single point in our DFT code (100 atoms): 11 s on one H200.", "r²SCAN+rVV10 spin–orbit single point with a search for a lower electronic state in our DFT code, 5 runs (101 atoms): 11 to 32 s each on one H200.", "HSE06 search for a lower electronic state in our DFT code (101 atoms): 1,064 s on 16 vCPUs (AMD EPYC)."]}